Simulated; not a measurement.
{"formula": "Gd", "space_group": "P6_3/mmc", "property": "the elastic constants, and the bulk, shear and Young's moduli", "method": {"name": "small strains, starting from the crystal as relaxed in vdW-DF-cx", "program": "VASP 6.6.1", "run_in": "vdW-DF-cx", "as_run": ["VASP strained the relaxed crystal, in vdW-DF-cx."], "in_general": "The cell is strained slightly along each independent direction, its atoms are relaxed, and the elastic constants are read from the stresses, in the ground state's own method and magnetic order. The moduli are Hill's means for a dense polycrystal at 0 K. They say how a perfect crystal gives at first, and nothing of when it yields or breaks. Our DFT code, VASP or ABINIT gives the forces and stresses, and our own scripts fit the constants to them. Outside our DFT code they also relax the atoms, and they correct VASP's stress for its cutoff."}, "notes": ["VASP strained the relaxed crystal, in vdW-DF-cx."], "structure": {"cell": {"a": 3.55, "c": 5.663}, "sites": [["Gd", "2c", "1/3", "2/3", 0.25]], "relaxed_in": "vdW-DF-cx", "starting_structure": "a measured one from the Crystallography Open Database"}, "values": {"bulk_modulus_in_GPa": 38, "shear_modulus_in_GPa": 24, "Young's_modulus_in_GPa": 59}, "notes_on_the_results": {"notes": ["Elastic constants in GPa (atoms relaxed under strains of about 2%, x along a and y in the plane of a and b): C₁₁ = 73.8, C₁₂ = 25.3, C₁₃ = 16.2, C₃₃ = 75.6, C₄₄ = 20.6.", "A polycrystal, by Hill's mean: bulk modulus 37.6 GPa, shear modulus 23.8 GPa, Young's modulus 59.0 GPa, Poisson's ratio 0.24."]}, "run_times": {"this_calculation": ["The learned potential PET-OMat, finite-difference Hessian to precondition DFT's relaxation, 5 runs (2 atoms): 1 to 10 s each on 4 vCPUs (AMD EPYC), summing to 21 s.", "VASP, vdW-DF-cx relaxation in a fixed cell for the elastic constants, 5 runs (2 atoms, 7,935 k-points, spin-polarised): from 2.6 min (1 step) to 44 min (2 steps) on 16 vCPUs, summing to 89 min.", "Together these used 24 vCPU-hours."]}}